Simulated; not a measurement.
{"formula": "Mn4AsP3", "space_group": "Pmm2", "property": "Bader charges", "method": {"name": "r²SCAN, with Bader's analysis of the density", "program": "our DFT code", "known_error": "In our tests on over 100 crystals, our DFT code's and VASP's mean charges of an element differed by 0.01 e in the median, and by about 0.3 e at most, in perchlorates, where our DFT code's match a calculation with all the electrons."}, "notes": ["A Bader charge is not an oxidation state: in a salt it's usually smaller, and in an alloy it also counts how the atoms share the space.", "Our own script averages the atoms' charges, and gives any maximum of the density on a bond between two like atoms of a non-metal or metalloid to those atoms.", "Electrons between the atoms, as in an electride, count as an atom's unless the density has a maximum there.", "The remaining notes are on the crystal's structure and ground state.", "r²SCAN can give a metal moments that are too large, or that the real one lacks, and can choose the wrong order.", "r²SCAN's large moments on Mn made several metals' volumes over 5% too large in our tests."], "values": {"mean_charges_e": {"Mn": 0.92, "As": -0.73, "P": -0.98}, "mean_basin_volumes_Å3": {"Mn": 10.4, "As": 20.4, "P": 19.4}}, "structure": {"cell": {"a": 3.517, "b": 5.656, "c": 6.032}, "sites": [["Mn", "2g", 0, 0.2543, 0], ["Mn", "2h", 0.5, 0.2576, 0.4797], ["As", "1a", 0, 0, 0.6544], ["P", "1b", 0, 0.5, 0.3262], ["P", "1c", 0.5, 0, 0.1547], ["P", "1d", 0.5, 0.5, 0.8209]], "relaxed_in": "r²SCAN", "starting_structure": "a calculated one from the Materials Project"}, "ground_state": {"method": "r²SCAN", "program": "our DFT code", "energy_above_hull_meV_per_atom": 28, "magnetic_order": "antiferromagnetic"}, "notes_on_the_results": {"notes": ["The remaining notes are on the crystal's structure and ground state.", "The crystal's relaxation began in space group Pm with 8 atoms in the primitive cell, and ended within 0.03 Å of the higher symmetry of space group Pmm2.", "Another structure of this formula, one from the Materials Project in space group Pmm2 too but with its atoms arranged differently, lies 12 meV per atom below the crystal."]}, "run_times": {"this_property": ["Our DFT code, r²SCAN single point with Bader charges (16 atoms, 350 k-points, spin-polarised): 2.3 min on 16 vCPUs (AMD EPYC)."]}}